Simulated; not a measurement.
{"formula": "BaMgMnS3", "space_group": "Cmcm", "property": "band gap and magnetic moments under pressure", "method": {"name": "r²SCAN, from cells of slightly less and more volume with the shape and atoms relaxed, at 0 K", "program": "dft", "known_error": "In our tests of r²SCAN on nine mostly stiff crystals without moments, the gap's dE/d ln V was on average 1.0 eV from the measured one and its dE/dP 7 meV per GPa, though a soft crystal's error per GPa can be many times that, and those tests say nothing of a magnet's slopes."}, "notes": ["The remaining notes are on the crystal's structure and ground state.", "r²SCAN can choose the wrong magnetic order, or give one to a crystal that really has none."], "caution": "The crystal's structure or ground state is in some doubt; see the notes after the results.", "structure": {"cell": {"a": 4.037, "b": 13.673, "c": 9.859}, "sites": [["Ba", "4c", 0, 0.2517, 0.25], ["Mg", "4a", 0, 0, 0], ["Mn", "4c", 0, 0.5276, 0.25], ["S", "4c", 0, 0.9345, 0.25], ["S", "8f", 0, 0.3733, 0.5555]], "relaxed_in": "r²SCAN", "starting_structure": "a calculated one from the Open Quantum Materials Database"}, "values": {"gap_slope_with_pressure_meV_per_GPa": -43.6, "gap_slope_with_log_volume_eV": 2.19, "least_direct_gap_slope_with_log_volume_eV": 1.78, "log_moment_slope_with_log_volume": 0.1, "hydrostatic_bulk_modulus_GPa": 50.2}, "ground_state": {"method": "r²SCAN", "program": "dft", "energy_above_hull_meV_per_atom": 51, "band_gap_eV": 1.91, "magnetic_order": "antiferromagnetic"}, "notes_on_the_results": {"notes": ["With 2% less and more volume (steps of 0.02 in ln V), and the shape and atoms relaxed, in the same magnetic order, the pressure changes by +1.05 and −0.95 GPa, which is a bulk modulus of 50.2 GPa. Each 1% of volume changes a by 0.25%, b by 0.35% and c by 0.40%.", "The r²SCAN gap changes by −45 meV when squeezed and by +43 meV when stretched, so dE/d ln V is 2.19 eV and dE/dP is −43.6 meV per GPa.", "The least direct gap changes by −38 meV when squeezed and by +34 meV when stretched, so its dE/d ln V is 1.78 eV and its dE/dP is −35.5 meV per GPa.", "The integral of the spin density's size, which is 0.81 μB per atom, changes by −0.21% when squeezed and by +0.19% when stretched, so d ln m/d ln V is 0.10.", "The remaining notes are on the crystal's structure and ground state.", "Without a U, the gap in r²SCAN of a compound with moments on an open d shell can be several times too narrow."]}, "run_times": {"this_property": ["r²SCAN relaxation in a fixed cell, 7 runs (24 atoms, 72 k-points, spin-polarised): from 30 s (2 steps) to 51 s (4 steps) on 16 vCPUs (AMD EPYC), summing to 4.7 min.", "r²SCAN single point with band energies, 3 runs (24 atoms, 72 k-points, bands at 31 k-points, spin-polarised): 25 to 30 s each on 16 vCPUs (AMD EPYC), summing to 85 s.", "Together these used 97 vCPU-minutes."]}}